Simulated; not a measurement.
{"material": "amorphous La₀.₇Si₀.₃O₁.₆₅ on Si", "family": "amorphous oxides melted in DFT on cubic channels", "design": {"channel": "Si", "host": "La", "guest": "Si", "share": 0.3, "nitrogen": 0}, "what": "one periodic stack of amorphous La₀.₇Si₀.₃O₁.₆₅ and Si(001), with two interfaces", "formula": "La28O82Si100", "method": "A stack is periodic, with two abrupt interfaces on Si(001), and has no native oxide, interlayer, hydrogen or fixed charge. The insulator has just enough extra anions to take the electrons of the faces' cut bonds. The insulator was first melted and quenched between the faces by the learned potential PET-MAD. It was melted again by Langevin dynamics in r²SCAN (420 eV, Γ point, steps of 3 fs, every mass set to 25 u), for 3.6 ps at 4500 K, and cooled over 8.1 ps. The channel was held as the potential had left it, and its outer three planes were freed below 1100 K. Then r²SCAN relaxed it for up to about eight steps at one k-point, with the channel's inner planes held, and lined up the two sides by the potentials at their atoms. The insulator's edges are medians over 6 cells of the glass alone, which PET-MAD quenched and r²SCAN relaxed. They are from PBE0 with 1/ε∞ of exact exchange, in one snapshot of PET-MAD's zero-point and 300 K vibrations. The channel's edges are HSE06's at r²SCAN's lattice, with the valence edge raised as spin–orbit coupling raises r²SCAN's. The code is our DFT code, but for the channel's lattice and spin–orbit shift and the glass's ε∞, which are VASP's.", "check_against_measurements": {"summary": "This method failed its check, on eight pairs whose measured values were already known, all by internal photoemission in one group. The insulator's conduction edge over the channel's valence edge was 0.46 eV off about its mean miss (root mean square), where 0.35 was asked. The same stacks gave about 0.6 without the DFT melt, and one value for every pair would give 0.22. The edge lay 0.4 eV too low on silicon, on average, with ZrO₂'s 0.9 eV too low, and 0.4 eV too high on Ge and GaAs. Barriers for holes weren't scored. The channel's gap, which the barrier for electrons subtracts, is unchecked, as are the density, the permittivity and the bonds.", "properties": {}}, "caveats": ["The channel's faces keep much of the shape that the potential gave them. In trials, about three quarters of silicon's bonds to the insulator outlasted the DFT melt, and a third of Ge's and GaAs's. A silica-rich glass may melt only in part, as half or more of a silica layer's bonds outlasted it too.", "A stack has a gap if r²SCAN gives it over 0.3 eV at its one k-point. The others are averaged in, and the mean is unsound if they are the majority.", "By our own rule, a cell is partly crystallised if its cations' strongest Bragg peak is over half a perfect crystal's. Glassy ones have 0.15 to 0.4 of it, and some lie between.", "The hybrid's gaps of these glasses can miss those of real films by about 2 eV either way. Silica's is 9.9 eV against a measured 8.9 (Afanas'ev and Stesmans, 2000)."], "against_photoemission": "This very pair wasn't compared. In the check's AlLaO₃ on Si, the insulator's conduction edge over the channel's valence edge is within 0.1 eV of one group's measured value, and the barrier for holes is 0.42 eV above what follows from that group's gap of the insulator. In the check's LaLuO₃ on Si, without the DFT melt, the insulator's conduction edge over the channel's valence edge is 0.12 eV below one group's measured value, and the barrier for holes is 0.21 eV above what follows from that group's gap of the insulator. In the check's LaScO₃ on Si, without the DFT melt, the insulator's conduction edge over the channel's valence edge is 0.18 eV below one group's measured value, and the barrier for holes is within 0.1 eV of what follows from that group's gap of the insulator. This design may miss by another amount.", "this_stack": {"electron_barrier_ev": 2.051, "hole_barrier_ev": 2.872, "r2scan_gap_at_one_k_point_ev": 1.298}, "mean_of_all_stacks": {"electron_barrier_ev": 2.046, "hole_barrier_ev": 2.876, "percent_with_a_gap": 100.0}, "partly_crystallised": false, "strongest_bragg_peak_of_the_cations": 0.222, "mean_atom_of_the_channel_faces": {"bonds_to_insulator_anions": 2.062, "bonds_to_insulator_cations": 0.0, "bonds_along_the_face": 0.0, "share_with_under_four_bonds": 0.0}, "largest_force_left_ev_angstrom": 0.301, "without_the_dft_melt": {"electron_barrier_ev": 1.775, "hole_barrier_ev": 3.148}, "share_of_face_bonds_that_outlasted_the_dft_melt": 0.79, "share_of_insulator_bonds_that_outlasted_it": 0.26, "oxygen_oxygen_bonds": 0, "structure_from_learned_potential": {"lattice_angstrom": [[10.88, 0.0, 0.0], [0.0, 10.88, 0.0], [0.0, 0.0, 31.064]], "sites_fractional": [["Si", 0.9754, 0.9835, 0.4394], ["Si", 0.2911, 0.2751, 0.4362], ["Si", 0.9847, 0.4734, 0.44], ["Si", 0.2666, 0.7728, 0.4425], ["Si", 0.4796, 0.9792, 0.4379], ["Si", 0.775, 0.2654, 0.4365], ["Si", 0.4882, 0.487, 0.4337], ["Si", 0.7807, 0.7615, 0.4359], ["Si", 0.1301, 0.371, 0.396], ["Si", 0.3834, 0.125, 0.3931], ["Si", 0.1236, 0.8761, 0.3974], ["Si", 0.3716, 0.6306, 0.3955], ["Si", 0.6291, 0.3721, 0.3938], ["Si", 0.8771, 0.1234, 0.3928], ["Si", 0.626, 0.8695, 0.3961], ["Si", 0.884, 0.6176, 0.3941], ["Si", 0.0043, 0.249, 0.3505], ["Si", 0.248, 0.0014, 0.3516], ["Si", 0.0039, 0.7504, 0.3511], ["Si", 0.2484, 0.5022, 0.3514], ["Si", 0.5046, 0.2501, 0.3493], ["Si", 0.7476, 0.9988, 0.3508], ["Si", 0.5006, 0.7489, 0.3508], ["Si", 0.7503, 0.5012, 0.3504], ["Si", 0.125, 0.125, 0.3065], ["Si", 0.375, 0.375, 0.3065], ["Si", 0.125, 0.625, 0.3065], ["Si", 0.375, 0.875, 0.3065], ["Si", 0.625, 0.125, 0.3065], ["Si", 0.875, 0.375, 0.3065], ["Si", 0.625, 0.625, 0.3065], ["Si", 0.875, 0.875, 0.3065], ["Si", 0.0, 0.0, 0.2627], ["Si", 0.25, 0.25, 0.2627], ["Si", 0.0, 0.5, 0.2627], ["Si", 0.25, 0.75, 0.2627], ["Si", 0.5, 0.0, 0.2627], ["Si", 0.75, 0.25, 0.2627], ["Si", 0.5, 0.5, 0.2627], ["Si", 0.75, 0.75, 0.2627], ["Si", 0.125, 0.375, 0.2189], ["Si", 0.375, 0.125, 0.2189], ["Si", 0.125, 0.875, 0.2189], ["Si", 0.375, 0.625, 0.2189], ["Si", 0.625, 0.375, 0.2189], ["Si", 0.875, 0.125, 0.2189], ["Si", 0.625, 0.875, 0.2189], ["Si", 0.875, 0.625, 0.2189], ["Si", 0.0, 0.25, 0.1751], ["Si", 0.25, 0.0, 0.1751], ["Si", 0.0, 0.75, 0.1751], ["Si", 0.25, 0.5, 0.1751], ["Si", 0.5, 0.25, 0.1751], ["Si", 0.75, 0.0, 0.1751], ["Si", 0.5, 0.75, 0.1751], ["Si", 0.75, 0.5, 0.1751], ["Si", 0.125, 0.125, 0.1313], ["Si", 0.375, 0.375, 0.1313], ["Si", 0.125, 0.625, 0.1313], ["Si", 0.375, 0.875, 0.1313], ["Si", 0.625, 0.125, 0.1313], ["Si", 0.875, 0.375, 0.1313], ["Si", 0.625, 0.625, 0.1313], ["Si", 0.875, 0.875, 0.1313], ["Si", 0.9974, 0.002, 0.0874], ["Si", 0.2484, 0.251, 0.0877], ["Si", 0.0026, 0.4962, 0.0865], ["Si", 0.2496, 0.7499, 0.0873], ["Si", 0.4984, 0.9988, 0.0866], ["Si", 0.7524, 0.25, 0.0862], ["Si", 0.4997, 0.4978, 0.0871], ["Si", 0.7488, 0.7513, 0.0873], ["Si", 0.1268, 0.3706, 0.0408], ["Si", 0.3699, 0.1253, 0.0443], ["Si", 0.1241, 0.8771, 0.0452], ["Si", 0.3708, 0.6216, 0.0432], ["Si", 0.6186, 0.3664, 0.0426], ["Si", 0.8776, 0.1261, 0.0407], ["Si", 0.6263, 0.8771, 0.0415], ["Si", 0.8741, 0.6221, 0.0452], ["Si", 0.0267, 0.2228, 0.9957], ["Si", 0.2316, 0.0162, 0.0006], ["Si", 0.9804, 0.7696, 0.0045], ["Si", 0.2785, 0.47, 0.9988], ["Si", 0.4989, 0.235, 0.9977], ["Si", 0.7318, 0.0237, 0.9974], ["Si", 0.5143, 0.7295, 0.0018], ["Si", 0.7239, 0.5169, 0.0046], ["Si", 0.6417, 0.6182, 0.5099], ["O", 0.5833, 0.0303, 0.654], ["O", 0.3636, 0.8775, 0.7716], ["O", 0.0527, 0.2668, 0.5329], ["Si", 0.3305, 0.2403, 0.6209], ["O", 0.6623, 0.6078, 0.8279], ["O", 0.8478, 0.3129, 0.7108], ["O", 0.1269, 0.8965, 0.8946], ["O", 0.0424, 0.1682, 0.7479], ["O", 0.8674, 0.5161, 0.7635], ["O", 0.0859, 0.6047, 0.8757], ["La", 0.0169, 0.7091, 0.5304], ["O", 0.3938, 0.5199, 0.5519], ["O", 0.426, 0.2897, 0.8312], ["La", 0.9082, 0.8783, 0.9125], ["O", 0.9722, 0.2818, 0.951], ["La", 0.6856, 0.9126, 0.7171], ["O", 0.2551, 0.2238, 0.4829], ["La", 0.2092, 0.4243, 0.5277], ["O", 0.3539, 0.373, 0.644], ["O", 0.2225, 0.7329, 0.4907], ["O", 0.549, 0.0542, 0.8523], ["O", 0.7469, 0.022, 0.9435], ["La", 0.3574, 0.3405, 0.9081], ["O", 0.6435, 0.3427, 0.7531], ["La", 0.503, 0.9965, 0.9298], ["O", 0.9388, 0.8355, 0.63], ["O", 0.7357, 0.1942, 0.4796], ["O", 0.4772, 0.9453, 0.5795], ["O", 0.3017, 0.6837, 0.8491], ["La", 0.9409, 0.0335, 0.7922], ["O", 0.2991, 0.6583, 0.7086], ["La", 0.1755, 0.0954, 0.5327], ["O", 0.8164, 0.2361, 0.7982], ["Si", 0.8019, 0.4976, 0.5845], ["La", 0.379, 0.9675, 0.6943], ["O", 0.1697, 0.6199, 0.5729], ["O", 0.7273, 0.5499, 0.6257], ["O", 0.7017, 0.5198, 0.5432], ["La", 0.0441, 0.3855, 0.7519], ["O", 0.8746, 0.8717, 0.4532], ["O", 0.0911, 0.4076, 0.6828], ["O", 0.9624, 0.8212, 0.7931], ["La", 0.448, 0.3286, 0.7149], ["O", 0.842, 0.4005, 0.8743], ["O", 0.2703, 0.3309, 0.7673], ["La", 0.7524, 0.1994, 0.6485], ["O", 0.2497, 0.4459, 0.8435], ["O", 0.768, 0.4797, 0.9566], ["O", 0.3827, 0.3656, 0.9867], ["La", 0.8426, 0.2071, 0.8951], ["O", 0.2778, 0.1427, 0.6554], ["La", 0.0698, 0.1087, 0.6809], ["O", 0.4838, 0.2066, 0.9437], ["O", 0.0399, 0.7139, 0.694], ["Si", 0.1464, 0.0254, 0.8682], ["O", 0.3706, 0.8803, 0.4514], ["Si", 0.7629, 0.2507, 0.7496], ["Si", 0.1905, 0.5867, 0.8396], ["La", 0.6588, 0.9243, 0.5274], ["O", 0.232, 0.5159, 0.9506], ["O", 0.5627, 0.548, 0.474], ["O", 0.8649, 0.9018, 0.5529], ["O", 0.441, 0.495, 0.7886], ["Si", 0.4328, 0.6627, 0.6853], ["O", 0.5184, 0.5423, 0.6935], ["La", 0.1576, 0.796, 0.7578], ["O", 0.7961, 0.7387, 0.6931], ["O", 0.6219, 0.6255, 0.9911], ["O", 0.6069, 0.1136, 0.998], ["O", 0.0103, 0.0933, 0.8722], ["La", 0.5237, 0.4731, 0.6086], ["O", 0.4641, 0.1875, 0.6036], ["La", 0.3665, 0.0791, 0.8053], ["O", 0.2489, 0.2587, 0.5787], ["Si", 0.3453, 0.393, 0.806], ["O", 0.8811, 0.8685, 0.9861], ["O", 0.9279, 0.5652, 0.5749], ["O", 0.7842, 0.984, 0.8533], ["O", 0.2689, 0.104, 0.8799], ["O", 0.4395, 0.1221, 0.7368], ["La", 0.3525, 0.7269, 0.5587], ["O", 0.401, 0.6621, 0.6333], ["La", 0.8667, 0.2008, 0.5364], ["O", 0.8776, 0.3709, 0.4529], ["La", 0.6356, 0.6301, 0.9086], ["O", 0.5661, 0.723, 0.5352], ["O", 0.7364, 0.1162, 0.729], ["O", 0.3804, 0.3931, 0.452], ["La", 0.6389, 0.3998, 0.8286], ["O", 0.6143, 0.3333, 0.6625], ["Si", 0.543, 0.0584, 0.6038], ["O", 0.1573, 0.9959, 0.8161], ["O", 0.673, 0.0913, 0.5796], ["La", 0.8899, 0.6414, 0.8202], ["La", 0.2434, 0.7427, 0.9286], ["O", 0.5871, 0.832, 0.8723], ["O", 0.0439, 0.5312, 0.4833], ["La", 0.1602, 0.5723, 0.651], ["Si", 0.6447, 0.9414, 0.8414], ["O", 0.0186, 0.0429, 0.4845], ["O", 0.9512, 0.0768, 0.6074], ["O", 0.4728, 0.7626, 0.9518], ["O", 0.5119, 0.7807, 0.7024], ["O", 0.5239, 0.4585, 0.891], ["Si", 0.9622, 0.9341, 0.591], ["O", 0.1776, 0.9494, 0.7052], ["O", 0.7495, 0.7002, 0.4849], ["O", 0.1251, 0.5925, 0.793], ["O", 0.1288, 0.1164, 0.9813], ["O", 0.8416, 0.6834, 0.8975], ["La", 0.9653, 0.5097, 0.9307], ["La", 0.483, 0.7154, 0.7999], ["O", 0.8059, 0.3479, 0.5897], ["O", 0.5339, 0.0249, 0.4827], ["O", 0.0986, 0.9052, 0.5706], ["O", 0.0452, 0.714, 0.9601], ["Si", 0.9272, 0.8037, 0.6814], ["La", 0.7428, 0.5193, 0.7025], ["O", 0.6383, 0.8896, 0.7919], ["O", 0.9142, 0.939, 0.7052], ["O", 0.3046, 0.9459, 0.9619]]}, "structure_after_r2scan_melt": {"lattice_angstrom": [[10.88, 0.0, 0.0], [0.0, 10.88, 0.0], [0.0, 0.0, 31.064]], "sites_fractional": [["Si", 0.9695, 0.9905, 0.4407], ["Si", 0.2825, 0.2732, 0.4371], ["Si", 0.9726, 0.4827, 0.442], ["Si", 0.2738, 0.7581, 0.4431], ["Si", 0.4761, 0.9792, 0.4407], ["Si", 0.7638, 0.2692, 0.4393], ["Si", 0.4966, 0.4776, 0.4302], ["Si", 0.7693, 0.7772, 0.4331], ["Si", 0.1237, 0.3769, 0.3995], ["Si", 0.3759, 0.1241, 0.3945], ["Si", 0.1233, 0.8753, 0.4018], ["Si", 0.3781, 0.6275, 0.3947], ["Si", 0.6344, 0.3671, 0.3898], ["Si", 0.8699, 0.127, 0.395], ["Si", 0.6198, 0.8814, 0.3941], ["Si", 0.8776, 0.6271, 0.3954], ["Si", 0.0006, 0.2487, 0.3521], ["Si", 0.2464, 0.9957, 0.3529], ["Si", 0.0031, 0.7519, 0.3519], ["Si", 0.2483, 0.5002, 0.3515], ["Si", 0.4988, 0.2451, 0.3486], ["Si", 0.748, 0.0032, 0.35], ["Si", 0.5003, 0.751, 0.3498], ["Si", 0.7554, 0.5046, 0.3497], ["Si", 0.125, 0.125, 0.3065], ["Si", 0.375, 0.375, 0.3065], ["Si", 0.125, 0.625, 0.3065], ["Si", 0.375, 0.875, 0.3065], ["Si", 0.625, 0.125, 0.3065], ["Si", 0.875, 0.375, 0.3065], ["Si", 0.625, 0.625, 0.3065], ["Si", 0.875, 0.875, 0.3065], ["Si", 0.0, 0.0, 0.2627], ["Si", 0.25, 0.25, 0.2627], ["Si", 0.0, 0.5, 0.2627], ["Si", 0.25, 0.75, 0.2627], ["Si", 0.5, 0.0, 0.2627], ["Si", 0.75, 0.25, 0.2627], ["Si", 0.5, 0.5, 0.2627], ["Si", 0.75, 0.75, 0.2627], ["Si", 0.125, 0.375, 0.2189], ["Si", 0.375, 0.125, 0.2189], ["Si", 0.125, 0.875, 0.2189], ["Si", 0.375, 0.625, 0.2189], ["Si", 0.625, 0.375, 0.2189], ["Si", 0.875, 0.125, 0.2189], ["Si", 0.625, 0.875, 0.2189], ["Si", 0.875, 0.625, 0.2189], ["Si", 0.0, 0.25, 0.1751], ["Si", 0.25, 0.0, 0.1751], ["Si", 0.0, 0.75, 0.1751], ["Si", 0.25, 0.5, 0.1751], ["Si", 0.5, 0.25, 0.1751], ["Si", 0.75, 0.0, 0.1751], ["Si", 0.5, 0.75, 0.1751], ["Si", 0.75, 0.5, 0.1751], ["Si", 0.125, 0.125, 0.1313], ["Si", 0.375, 0.375, 0.1313], ["Si", 0.125, 0.625, 0.1313], ["Si", 0.375, 0.875, 0.1313], ["Si", 0.625, 0.125, 0.1313], ["Si", 0.875, 0.375, 0.1313], ["Si", 0.625, 0.625, 0.1313], ["Si", 0.875, 0.875, 0.1313], ["Si", 0.0006, 0.9982, 0.0859], ["Si", 0.2477, 0.2506, 0.0857], ["Si", 0.9981, 0.4999, 0.0862], ["Si", 0.2479, 0.7533, 0.0859], ["Si", 0.4935, 0.0032, 0.0857], ["Si", 0.7496, 0.251, 0.0863], ["Si", 0.4997, 0.5006, 0.0846], ["Si", 0.7469, 0.7572, 0.089], ["Si", 0.1214, 0.3764, 0.0392], ["Si", 0.3694, 0.1252, 0.04], ["Si", 0.1256, 0.8743, 0.0395], ["Si", 0.3738, 0.6238, 0.0409], ["Si", 0.628, 0.3781, 0.041], ["Si", 0.8696, 0.1195, 0.0411], ["Si", 0.6186, 0.8772, 0.0449], ["Si", 0.8818, 0.6423, 0.0474], ["Si", 0.0175, 0.2221, 0.9978], ["Si", 0.2314, 0.0171, 0.9951], ["Si", 0.0012, 0.7498, 0.9954], ["Si", 0.2799, 0.4749, 0.9968], ["Si", 0.4923, 0.2551, 0.9972], ["Si", 0.7111, 0.0189, 0.9969], ["Si", 0.5234, 0.7317, 0.0003], ["Si", 0.7447, 0.5368, 0.0058], ["Si", 0.6405, 0.6153, 0.5036], ["O", 0.3324, 0.1432, 0.567], ["O", 0.8773, 0.4559, 0.6902], ["O", 0.2721, 0.2144, 0.4856], ["Si", 0.6174, 0.2101, 0.6135], ["O", 0.7777, 0.1642, 0.8899], ["O", 0.8623, 0.9411, 0.6481], ["O", 0.9737, 0.3252, 0.8404], ["O", 0.4709, 0.227, 0.6272], ["O", 0.6679, 0.1123, 0.6481], ["O", 0.8343, 0.5716, 0.879], ["La", 0.8326, 0.7094, 0.5836], ["O", 0.369, 0.036, 0.7739], ["O", 0.3959, 0.6366, 0.8764], ["La", 0.9395, 0.0463, 0.9087], ["O", 0.9509, 0.2615, 0.952], ["La", 0.1783, 0.0096, 0.8055], ["O", 0.532, 0.6848, 0.5305], ["La", 0.4052, 0.9017, 0.5429], ["O", 0.6173, 0.1665, 0.564], ["O", 0.235, 0.6866, 0.4859], ["O", 0.515, 0.8572, 0.8654], ["O", 0.0718, 0.6824, 0.8862], ["La", 0.4842, 0.0471, 0.9093], ["O", 0.1202, 0.7703, 0.6162], ["La", 0.7369, 0.7605, 0.9206], ["O", 0.9599, 0.8535, 0.5563], ["O", 0.7046, 0.2273, 0.4851], ["O", 0.3744, 0.8729, 0.4565], ["O", 0.2183, 0.8122, 0.841], ["La", 0.1044, 0.2, 0.7108], ["O", 0.459, 0.7197, 0.7959], ["La", 0.1237, 0.1411, 0.5397], ["O", 0.7877, 0.894, 0.7753], ["Si", 0.453, 0.6187, 0.5709], ["La", 0.4459, 0.2382, 0.7815], ["O", 0.1436, 0.7043, 0.707], ["O", 0.5233, 0.6441, 0.6163], ["O", 0.5736, 0.5121, 0.4751], ["La", 0.4801, 0.4567, 0.6547], ["O", 0.8611, 0.8871, 0.4533], ["O", 0.9952, 0.8111, 0.8102], ["O", 0.6595, 0.5678, 0.6874], ["La", 0.2695, 0.5646, 0.7636], ["O", 0.9303, 0.0329, 0.8274], ["O", 0.7194, 0.9684, 0.9471], ["La", 0.7493, 0.2688, 0.6992], ["O", 0.9221, 0.8237, 0.9582], ["O", 0.8214, 0.4921, 0.9629], ["O", 0.3763, 0.3621, 0.9995], ["La", 0.7263, 0.3047, 0.9398], ["O", 0.0851, 0.3442, 0.5474], ["La", 0.0754, 0.5451, 0.6601], ["O", 0.4954, 0.2587, 0.9426], ["O", 0.9739, 0.549, 0.583], ["Si", 0.1137, 0.2682, 0.8451], ["O", 0.5239, 0.0312, 0.4882], ["Si", 0.8703, 0.8993, 0.8179], ["Si", 0.0961, 0.7257, 0.8372], ["La", 0.7617, 0.0218, 0.5264], ["O", 0.2674, 0.51, 0.9453], ["O", 0.7365, 0.551, 0.5362], ["O", 0.0691, 0.0088, 0.6106], ["O", 0.8645, 0.6826, 0.6584], ["Si", 0.7121, 0.5157, 0.8563], ["O", 0.8365, 0.6403, 0.7409], ["La", 0.9663, 0.8362, 0.7168], ["O", 0.1949, 0.9191, 0.55], ["O", 0.6413, 0.6378, 0.9855], ["O", 0.6155, 0.1345, 0.9896], ["O", 0.1845, 0.3715, 0.8739], ["La", 0.4728, 0.2653, 0.5198], ["O", 0.6736, 0.3431, 0.6244], ["La", 0.5444, 0.9245, 0.7686], ["O", 0.2548, 0.1651, 0.6532], ["Si", 0.8032, 0.5878, 0.6934], ["O", 0.101, 0.6005, 0.8088], ["O", 0.3353, 0.7102, 0.5713], ["O", 0.4222, 0.4448, 0.8052], ["O", 0.1126, 0.1358, 0.871], ["O", 0.4078, 0.5936, 0.7107], ["La", 0.3251, 0.7462, 0.6594], ["O", 0.6251, 0.6415, 0.8488], ["La", 0.1687, 0.5596, 0.5446], ["O", 0.8716, 0.3712, 0.4531], ["La", 0.3993, 0.4042, 0.8857], ["O", 0.7118, 0.7216, 0.4778], ["O", 0.0747, 0.0041, 0.7389], ["O", 0.3928, 0.377, 0.4486], ["La", 0.5832, 0.5532, 0.7599], ["O", 0.1296, 0.4292, 0.7258], ["Si", 0.359, 0.1235, 0.6199], ["O", 0.6335, 0.136, 0.7711], ["O", 0.521, 0.8512, 0.7016], ["La", 0.7974, 0.2022, 0.8152], ["La", 0.2723, 0.7404, 0.9263], ["O", 0.9012, 0.2646, 0.751], ["O", 0.0038, 0.5306, 0.4898], ["La", 0.8847, 0.3867, 0.5443], ["Si", 0.4909, 0.7177, 0.8478], ["O", 0.9907, 0.064, 0.4858], ["O", 0.8864, 0.1209, 0.579], ["O", 0.4806, 0.7831, 0.9527], ["O", 0.6319, 0.4216, 0.8855], ["O", 0.1732, 0.236, 0.7973], ["Si", 0.9321, 0.0612, 0.6259], ["O", 0.5597, 0.3578, 0.7229], ["O", 0.6714, 0.88, 0.5701], ["O", 0.7388, 0.4509, 0.8093], ["O", 0.1178, 0.1132, 0.9826], ["O", 0.811, 0.8709, 0.8649], ["La", 0.0255, 0.4943, 0.9173], ["La", 0.9524, 0.4659, 0.7733], ["O", 0.2699, 0.5429, 0.6359], ["O", 0.4151, 0.9807, 0.6208], ["O", 0.9438, 0.1708, 0.6613], ["O", 0.0887, 0.6511, 0.9708], ["Si", 0.0871, 0.8785, 0.5831], ["La", 0.6332, 0.9031, 0.6439], ["O", 0.4475, 0.1833, 0.858], ["O", 0.4235, 0.4754, 0.5587], ["O", 0.2868, 0.968, 0.9496]]}, "structure_after_r2scan": {"lattice_angstrom": [[10.88, 0.0, 0.0], [0.0, 10.88, 0.0], [0.0, 0.0, 31.064]], "sites_fractional": [["Si", 0.9625, 0.9808, 0.4417], ["Si", 0.275, 0.2696, 0.4393], ["Si", 0.9715, 0.482, 0.4419], ["Si", 0.2688, 0.766, 0.441], ["Si", 0.4723, 0.984, 0.4406], ["Si", 0.765, 0.2682, 0.4394], ["Si", 0.4895, 0.475, 0.4336], ["Si", 0.759, 0.7715, 0.4345], ["Si", 0.1228, 0.3779, 0.3992], ["Si", 0.3716, 0.1247, 0.3945], ["Si", 0.1193, 0.875, 0.4], ["Si", 0.3764, 0.6272, 0.3961], ["Si", 0.6277, 0.3682, 0.3917], ["Si", 0.8709, 0.1248, 0.3952], ["Si", 0.6171, 0.8813, 0.3943], ["Si", 0.8733, 0.625, 0.3957], ["Si", 0.0018, 0.25, 0.3521], ["Si", 0.2436, 0.9976, 0.3519], ["Si", 0.0014, 0.75, 0.3519], ["Si", 0.2484, 0.5002, 0.3522], ["Si", 0.4991, 0.245, 0.3495], ["Si", 0.7472, 0.0022, 0.3502], ["Si", 0.4997, 0.749, 0.3504], ["Si", 0.7499, 0.5013, 0.35], ["Si", 0.125, 0.125, 0.3065], ["Si", 0.375, 0.375, 0.3065], ["Si", 0.125, 0.625, 0.3065], ["Si", 0.375, 0.875, 0.3065], ["Si", 0.625, 0.125, 0.3065], ["Si", 0.875, 0.375, 0.3065], ["Si", 0.625, 0.625, 0.3065], ["Si", 0.875, 0.875, 0.3065], ["Si", 0.0, 0.0, 0.2627], ["Si", 0.25, 0.25, 0.2627], ["Si", 0.0, 0.5, 0.2627], ["Si", 0.25, 0.75, 0.2627], ["Si", 0.5, 0.0, 0.2627], ["Si", 0.75, 0.25, 0.2627], ["Si", 0.5, 0.5, 0.2627], ["Si", 0.75, 0.75, 0.2627], ["Si", 0.125, 0.375, 0.2189], ["Si", 0.375, 0.125, 0.2189], ["Si", 0.125, 0.875, 0.2189], ["Si", 0.375, 0.625, 0.2189], ["Si", 0.625, 0.375, 0.2189], ["Si", 0.875, 0.125, 0.2189], ["Si", 0.625, 0.875, 0.2189], ["Si", 0.875, 0.625, 0.2189], ["Si", 0.0, 0.25, 0.1751], ["Si", 0.25, 0.0, 0.1751], ["Si", 0.0, 0.75, 0.1751], ["Si", 0.25, 0.5, 0.1751], ["Si", 0.5, 0.25, 0.1751], ["Si", 0.75, 0.0, 0.1751], ["Si", 0.5, 0.75, 0.1751], ["Si", 0.75, 0.5, 0.1751], ["Si", 0.125, 0.125, 0.1313], ["Si", 0.375, 0.375, 0.1313], ["Si", 0.125, 0.625, 0.1313], ["Si", 0.375, 0.875, 0.1313], ["Si", 0.625, 0.125, 0.1313], ["Si", 0.875, 0.375, 0.1313], ["Si", 0.625, 0.625, 0.1313], ["Si", 0.875, 0.875, 0.1313], ["Si", 0.9989, 0.0001, 0.0883], ["Si", 0.2487, 0.2507, 0.085], ["Si", 0.0003, 0.4982, 0.0864], ["Si", 0.257, 0.7475, 0.0874], ["Si", 0.4956, 0.0028, 0.0864], ["Si", 0.7507, 0.2476, 0.0848], ["Si", 0.4987, 0.5007, 0.086], ["Si", 0.7516, 0.7523, 0.0893], ["Si", 0.1225, 0.3772, 0.0389], ["Si", 0.3721, 0.1241, 0.0389], ["Si", 0.1326, 0.8797, 0.0479], ["Si", 0.3768, 0.625, 0.0396], ["Si", 0.6225, 0.3748, 0.0409], ["Si", 0.874, 0.114, 0.0407], ["Si", 0.623, 0.8721, 0.0467], ["Si", 0.8836, 0.638, 0.0456], ["Si", 0.0197, 0.2212, 0.9983], ["Si", 0.2262, 0.0101, 0.9973], ["Si", 0.0354, 0.7444, 0.0022], ["Si", 0.2523, 0.4993, 0.9938], ["Si", 0.4645, 0.2769, 0.9959], ["Si", 0.7318, 0.9907, 0.998], ["Si", 0.5278, 0.7366, 0.9986], ["Si", 0.7395, 0.5322, 0.0054], ["Si", 0.6322, 0.6107, 0.5077], ["O", 0.3197, 0.1406, 0.5706], ["O", 0.874, 0.4196, 0.6982], ["O", 0.2545, 0.2117, 0.4869], ["Si", 0.6047, 0.2026, 0.6166], ["O", 0.7797, 0.1215, 0.8968], ["O", 0.8284, 0.9029, 0.6338], ["O", 0.996, 0.2857, 0.8453], ["O", 0.4569, 0.2191, 0.6308], ["O", 0.6553, 0.094, 0.6474], ["O", 0.8565, 0.5109, 0.8731], ["La", 0.8327, 0.6881, 0.5964], ["O", 0.3826, 0.0004, 0.7827], ["O", 0.4277, 0.6208, 0.8823], ["La", 0.9618, 0.0188, 0.9135], ["O", 0.9629, 0.2591, 0.9507], ["La", 0.1915, 0.9636, 0.8087], ["O", 0.5188, 0.6721, 0.5343], ["La", 0.4042, 0.8881, 0.543], ["O", 0.6041, 0.1801, 0.5651], ["O", 0.2256, 0.7036, 0.4851], ["O", 0.5466, 0.8352, 0.8603], ["O", 0.0398, 0.6623, 0.8942], ["La", 0.5701, 0.0138, 0.9076], ["O", 0.1314, 0.7842, 0.6387], ["La", 0.8213, 0.705, 0.9257], ["O", 0.0029, 0.7771, 0.5667], ["O", 0.7161, 0.2247, 0.4864], ["O", 0.3716, 0.8748, 0.456], ["O", 0.2095, 0.7719, 0.8507], ["La", 0.0897, 0.1615, 0.715], ["O", 0.4724, 0.6898, 0.799], ["La", 0.1103, 0.1229, 0.5424], ["O", 0.7941, 0.8683, 0.7815], ["Si", 0.4439, 0.6101, 0.5762], ["La", 0.4571, 0.2051, 0.7861], ["O", 0.143, 0.6606, 0.7205], ["O", 0.5136, 0.6503, 0.6206], ["O", 0.5689, 0.5033, 0.4783], ["La", 0.4831, 0.4429, 0.6601], ["O", 0.8515, 0.8786, 0.4547], ["O", 0.9973, 0.7714, 0.8126], ["O", 0.6651, 0.5553, 0.6895], ["La", 0.2675, 0.52, 0.7702], ["O", 0.9442, 0.0032, 0.8309], ["O", 0.7651, 0.9108, 0.9547], ["La", 0.7393, 0.2273, 0.7048], ["O", 0.9875, 0.8171, 0.9593], ["O", 0.8144, 0.4875, 0.9622], ["O", 0.3645, 0.3863, 0.9935], ["La", 0.7311, 0.2817, 0.9455], ["O", 0.0525, 0.3179, 0.5498], ["La", 0.0809, 0.5041, 0.6645], ["O", 0.4999, 0.2537, 0.945], ["O", 0.9635, 0.5304, 0.591], ["Si", 0.1344, 0.2219, 0.8455], ["O", 0.5154, 0.0348, 0.4879], ["Si", 0.8808, 0.8691, 0.8231], ["Si", 0.0864, 0.6878, 0.8457], ["La", 0.7278, 0.0295, 0.524], ["O", 0.2497, 0.5045, 0.9392], ["O", 0.7334, 0.558, 0.5402], ["O", 0.0388, 0.9942, 0.6099], ["O", 0.8888, 0.6485, 0.6701], ["Si", 0.7216, 0.4769, 0.856], ["O", 0.8312, 0.6001, 0.7499], ["La", 0.9794, 0.794, 0.7237], ["O", 0.1998, 0.9092, 0.5616], ["O", 0.6423, 0.6381, 0.9844], ["O", 0.6431, 0.0982, 0.9788], ["O", 0.2148, 0.3256, 0.8713], ["La", 0.442, 0.2756, 0.528], ["O", 0.6688, 0.329, 0.6312], ["La", 0.5589, 0.8928, 0.772], ["O", 0.2376, 0.1452, 0.656], ["Si", 0.8084, 0.554, 0.7003], ["O", 0.1033, 0.5552, 0.8223], ["O", 0.3196, 0.6908, 0.5742], ["O", 0.4265, 0.414, 0.8098], ["O", 0.1366, 0.0927, 0.8723], ["O", 0.4103, 0.5649, 0.7196], ["La", 0.323, 0.7267, 0.6726], ["O", 0.6497, 0.6092, 0.8464], ["La", 0.1337, 0.6024, 0.5424], ["O", 0.8679, 0.3741, 0.454], ["La", 0.4151, 0.397, 0.8897], ["O", 0.6888, 0.7189, 0.4778], ["O", 0.0932, 0.9616, 0.7413], ["O", 0.3875, 0.3731, 0.4527], ["La", 0.5877, 0.5254, 0.7639], ["O", 0.1257, 0.389, 0.7313], ["Si", 0.3454, 0.1135, 0.6227], ["O", 0.6451, 0.1054, 0.7646], ["O", 0.5064, 0.8329, 0.7041], ["La", 0.7837, 0.1599, 0.8199], ["La", 0.2783, 0.7366, 0.9269], ["O", 0.8997, 0.2253, 0.7578], ["O", 0.0038, 0.5302, 0.4897], ["La", 0.867, 0.3725, 0.5449], ["Si", 0.5177, 0.6925, 0.8492], ["O", 0.9841, 0.0455, 0.4877], ["O", 0.856, 0.1087, 0.5802], ["O", 0.4792, 0.7992, 0.9549], ["O", 0.6411, 0.4018, 0.8905], ["O", 0.1885, 0.1913, 0.7974], ["Si", 0.8971, 0.0351, 0.6242], ["O", 0.554, 0.3356, 0.7267], ["O", 0.6142, 0.8971, 0.565], ["O", 0.7338, 0.3969, 0.8112], ["O", 0.1151, 0.1094, 0.983], ["O", 0.8284, 0.839, 0.8705], ["La", 0.046, 0.4378, 0.905], ["La", 0.9503, 0.4245, 0.7793], ["O", 0.2733, 0.528, 0.6459], ["O", 0.4032, 0.9738, 0.6231], ["O", 0.9155, 0.1182, 0.6674], ["O", 0.1376, 0.6419, 0.9869], ["Si", 0.0986, 0.8614, 0.5958], ["La", 0.6015, 0.8872, 0.6415], ["O", 0.5384, 0.1515, 0.853], ["O", 0.4336, 0.4627, 0.5689], ["O", 0.2587, 0.9381, 0.9534]]}, "definitions": "The barrier for holes is the channel's valence edge less the insulator's, and that for electrons is the insulator's conduction edge less the channel's. By our own rule, the glass's valence edge passes over one filled level for every 20 anions, which in oxides usually puts it 0.2 to 0.7 eV under the highest, and with nitrogen can put it further. Its conduction edge passes over up to as many empty levels that are spread over fewer than ten atoms.", "run_times": ["r²SCAN and HSE06 on the channel's crystal in our DFT code (8 atoms): 26 s on 16 vCPUs (Intel Xeon).", "melt, quench and vibrations of the glass with PET-MAD, 6 runs (98 atoms): 1,743 to 2,119 s each on 4 vCPUs (AMD EPYC).", "r²SCAN relaxation of the glass in our DFT code, 6 runs (98 atoms): 202 to 848 s each on 16 vCPUs (AMD EPYC, Intel Xeon).", "levels of the glass in our DFT code, once with HSE06 and twice with dielectric-dependent PBE0, 6 runs (98 atoms): 207 to 514 s each on 16 vCPUs (AMD EPYC).", "melt and quench of the insulator on the channel with PET-MAD, 4 runs (210 atoms): 507 to 1,157 s each on 16 vCPUs (AMD EPYC, Intel Xeon).", "r²SCAN dynamics of the stack in our DFT code, 156 runs (210 atoms): 509 to 2,394 s each on 16 vCPUs (AMD EPYC, Intel Xeon).", "r²SCAN relaxation of the stack in our DFT code, 8 runs (210 atoms): 143 to 236 s each on 16 vCPUs (AMD EPYC)."]}